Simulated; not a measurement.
{"formula": "CdBeO2", "space_group": "Pna2_1", "property": "refractive index and optical absorption", "method": {"name": "r²SCAN by independent particles, moved to HSE06's gap, without excitons, local fields, phonons or spin–orbit coupling", "program": "dft", "known_error": "In our tests on 54 crystals with direct gaps over 1.2 eV, it missed the refractive index measured below the gap by 3% on average, while Abbe numbers were about a quarter too high, and absorption near the edge was often only half the measured."}, "notes": ["The onsets share the error of HSE06's gap. In our tests on 31 oxides and halides of Zn, Cd, Ga, In, Ge, Sn or Sb, HSE06's gap was nearly always narrower than the measured one, by 0.55 eV on average.", "The remaining notes are on the crystal's structure and ground state.", "The gap of an oxide of Zn, Cd, In or tetravalent Sn in r²SCAN is often half the real one."], "values": {"refractive_index_at_long_wavelengths": 1.97, "electronic_permittivity": 3.87, "refractive_index_at_589_nm": 2.03, "refractive_index_at_589_nm_by_polarisation": {"along a": 1.99, "along b": 2.05, "along c": 2.04}, "birefringence_at_long_wavelengths": 0.051, "birefringence_at_589_nm": 0.062, "abbe_number": 18, "onset_of_direct_absorption_at_1_per_μm_eV": 3.15, "onset_above_band_gap_eV": 0.25, "onset_of_direct_absorption_at_10_per_μm_eV": 3.77, "direct_absorption_at_589_nm_per_μm": 0, "efficiency_of_an_ideal_solar_cell_0.5_μm_thick_by_direct_absorption_percent": 2.9}, "structure": {"cell": {"a": 5.225, "b": 6.414, "c": 5.013}, "sites": [["Cd", "4a", 0.0908, 0.1221, 0], ["Be", "4a", 0.0632, 0.6252, 0.0069], ["O", "4a", 0.0272, 0.5759, 0.3282], ["O", "4a", 0.1252, 0.1712, 0.4382]], "relaxed_in": "r²SCAN", "starting_structure": "a calculated one from the Alexandria database"}, "ground_state": {"method": "r²SCAN", "program": "dft", "energy_above_hull_meV_per_atom": 90, "magnetic_order": "none"}, "notes_on_the_results": {"notes": ["Every transition is moved up by 1.00 eV, which makes the least direct gap 3.11 eV, as in HSE06. The band gap in HSE06 is 2.90 eV, and without phonons nothing is absorbed between the two.", "The transition across r²SCAN's least direct gap, at Γ, is allowed: its Kane energy 2|p|²/m is 1.38 eV, as a mean over polarisations (4.1 along a, 0.00 along b and 0.00 along c). Another strong transition lies only 0.08 eV higher, and isn't counted.", "Some polarisation reaches 1 per μm at 3.11 eV, and at 3.22 eV all of them do, a spread of 0.10 eV. By axis, it is first reached at 3.11 eV along a, 3.16 eV along b and 3.22 eV along c.", "Up to 10 eV, the mean ε₂, smoothed, has a peak of 2.7 at 6.9 eV.", "Sunlight (AM1.5G) offers 2.4 mA/cm² above the band gap of 2.90 eV, of which a film 500 nm thick on a mirror, with no reflection at its front, absorbs 1.2 by direct transitions. With only the radiative loss of a perfect absorber with that gap, a film's efficiency would be 2.9%."]}, "run_times": {"this_property": ["HSE06 single point with band energies (16 atoms, 64 k-points, bands at 1 k-point): 38 s on 16 vCPUs (AMD EPYC).", "r²SCAN single point with independent-particle optics, 2 runs (16 atoms, 96 k-points): 15 s (1 k-point for the optics, 22 empty bands) and 6.1 min (41 empty bands) on 4 vCPUs (AMD EPYC).", "Together these used 35 vCPU-minutes."]}}